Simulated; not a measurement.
{"formula": "La3Ti4O12", "space_group": "Amm2", "property": "orbital make-up of the electronic states", "method": {"name": "r²SCAN+U (U = 1.4 eV on Ti), with Löwdin's projections of the states", "program": "our DFT code", "known_error": "In our tests on eleven compounds of Cr to Ni, VASP's U, which acts on other orbitals than our DFT code's, gave the d states 1 to 9 points more of the valence edge, in one made the lowest empty state another band's, and moved the d states' centre up by up to 0.4 eV and the anion's p down by up to 0.6 in the five where those were compared, while another choice of orbitals often changes a share by 10 to 60% of itself."}, "notes": ["Our DFT code projects the states on free atoms' orbitals, made orthogonal by Löwdin's method, and our own script averages over energy, so counts and shares are approximate.", "A shell's centre is the mean energy of the middle 80% of its filled states, over all its element's atoms, and its marks are the means around their 10% and 90% points. Its count includes its share of the bonds, so a formally empty shell has one too.", "What a shell has below the lowest energy that is counted, as in the 2s bands of N, O and F, is left out, so its count can be short.", "Energies are from the Fermi level, and states are counted down to −12 eV. A shell may have gaps between its marks, so its centre is a mean and needn't be a level. Weight in a distant band can pull a mark far out, and the centre too.", "The U lowers the filled states of the shell that it acts on and raises the empty ones, so these figures depend on its size.", "Densities of states are of both spins, and are converged to about 5%, except beside narrow peaks and in dips. Those at the Fermi level are averaged over about 0.1 eV, so beside a steep edge they take in its tail.", "The rest of the states lies in shells that aren't named, such as most elements' outer s, or in no orbital, as between the atoms. Most metals' empty p shells aren't projected on, so their neighbours' counts and shares take in part of that weight.", "The d shell of La is wide enough to take in part of the neighbours' states, so its weight in the filled states and at the Fermi level can be too high.", "The f shell of La is empty in the free atom, so its count is mixed in from other states, and its weight in the filled states and at the Fermi level depends much on the projection.", "The remaining notes are on the crystal's structure and ground state.", "r²SCAN+U can choose the wrong magnetic order, or give one to a crystal that really has none."], "caution": "The crystal's structure or ground state is in some doubt; see the notes after the results.", "structure": {"cell": {"a": 7.784, "b": 7.741, "c": 7.848}, "sites": [["La", "2a", 0, 0, 0], ["La", "2a", 0, 0, 0.4946], ["La", "2b", 0.5, 0, 0.4945], ["Ti", "8f", 0.2584, 0.2499, 0.7481], ["O", "4c", 0.1995, 0, 0.7515], ["O", "4c", 0.2807, 0, 0.2594], ["O", "4d", 0, 0.207, 0.2456], ["O", "4e", 0.5, 0.2112, 0.7431], ["O", "8f", 0.2381, 0.2381, 0.4998]], "relaxed_in": "r²SCAN+U (U = 1.4 eV on Ti)", "starting_structure": "a calculated one from the Materials Project"}, "values": {"filled_shells": {"La 5d": {"electrons_per_atom": 1.1, "centre_eV": -5.84, "lower_mark_eV": -7.2, "upper_mark_eV": -4.0}, "La 4f": {"electrons_per_atom": 0.2, "centre_eV": -4.73, "lower_mark_eV": -6.5, "upper_mark_eV": -2.8}, "Ti 3d": {"electrons_per_atom": 1.9, "centre_eV": -5.92, "lower_mark_eV": -7.2, "upper_mark_eV": -1.8}, "O 2p": {"electrons_per_atom": 4.9, "centre_eV": -5.29, "lower_mark_eV": -7.0, "upper_mark_eV": -3.7}}, "states_at_the_fermi_level_per_eV_per_atom": 0.17, "mean_states_per_eV_per_atom_in_ranges_from_the_fermi_level": {"−1.5 to 0 eV": 0.035, "−0.3 to 0 eV": 0.15, "0 to 0.3 eV": 0.27, "0 to 1.5 eV": 0.62}, "shares_at_the_fermi_level_percent": {"Ti 3d": 84, "O 2p": 8, "La 4f": 4, "La 5d": 3, "the rest": 1}, "states_at_the_fermi_level_per_eV_per_atom_of_its_element": {"La 5d": 0.034, "La 4f": 0.045, "Ti 3d": 0.69, "O 2p": 0.021}}, "ground_state": {"method": "r²SCAN+U", "program": "our DFT code", "energy_above_hull_meV_per_atom": 35, "magnetic_order": "ferromagnetic", "kind_of_order_is_decided_in_this_method": false}, "notes_on_the_results": {"notes": ["Within 1.5 eV of the Fermi level the density of states, per eV and atom and averaged over about 0.1 eV, is highest (1.02) at +1.40 eV. Unaveraged, it is under 0.002, as in a gap or a very light band, from about −3.18 to −0.53 eV.", "The remaining notes are on the crystal's structure and ground state.", "Another structure of this formula, one built by analogy with a form of Nd₃Ti₄O₁₂, in space group Pnma, lies 24 meV per atom below the crystal.", "The magnetic order is undecided, since a rougher run with opposed spins, which are slight within the atomic spheres, ended near or below parallel spins and wasn't followed up.", "The electrons with a U may settle in several states, and this is the lowest that a search found in this cell.", "The crystal comes out as a metal with its U, which suits insulators: a U favours moments, and an order of charges or orbitals that would open a gap can be missed."]}, "run_times": {"this_property": ["Our DFT code, r²SCAN+U single point with density of states (19 atoms, 245 k-points, 1,296-point k-mesh for the density of states, spin-polarised): 4.6 min on 16 vCPUs (Intel Xeon)."]}}